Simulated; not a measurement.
{"material": "amorphous SiO₂/largely crystalline HfO₂ with an oxide layer of 75% Ga and 25% Sc", "family": "dipole layers between amorphous silica and largely crystalline hafnia", "design": {"dopant": "Sc", "codopant": "Ga", "share": 75}, "added_cations_1e14_per_cm2": {"Ga": 5.44, "Sc": 1.81}, "method": "Learned potentials made this structure. NEP89 quenched the two films, and PET-MAD relaxed them, and then, with every mass set to 25 u, melted the middle of the stack at 5000 K, held it at 3200 K for 4.5 ps, cooled it to 1400 K in 9 ps and then to 100 K, and relaxed it. r²SCAN at 500 eV (PAW, Γ point, dipole correction) then relaxed it for up to 12 steps, towards 0.12 eV/Å. Atoms tagged 0 stayed where the potentials put them, and those tagged 2 moved as one body. The undoped stacks' and crystalline oxides' values were calculated beforehand in the DFT code, with the same PAW files. A threshold shift is the vacuum step of a blank, which is the same stack with a layer of HfO₂, less this stack's.", "check_against_measurements": "This method missed its check: for six elements, differences between mean shifts were 0.32 V off, where 0.25 was allowed and predicting no change gives 0.44. That supports a large change's direction, and not its size. The other quantities are unchecked. No measured shift was compared for Ga. Measured with Sc alone, in other stacks: −0.05 V for a whole film of its oxide, with fixed charge taken out (Adachi et al., ECS Transactions 11(4), 157, 2007).", "limits": "There is no silicon channel, gate metal or fixed charge, and the layer was put at the interface by hand. The potentials have no explicit long-range electrostatics. PET-MAD's energies favour large dipoles more than r²SCAN's do, so it probably exaggerates differences between layers. The slab's free faces can set its gap. The melt's height is fixed by an assumed volume for each oxide, which the added thickness mostly repeats.", "note": "This is one small glass. Its step scatters from glass to glass by 0.6 to 1.2 V, depending on the layer, so only the mean of many is a prediction. A state's shares are as the DFT code divides it among the atoms, and another division would give other shares.", "zero_of_the_shifts": "The blank only adds HfO₂ to HfO₂, which should shift nothing, yet its vacuum step lies 0.26 ± 0.05 V from that of the stack with no layer, for an unknown cause. So the zero of these shifts is unsure by about that much, and those from the blank were mostly more negative than the measured ones.", "threshold_shift_of_all_cells_V": {"mean": 0.043, "standard_error": 0.068, "cells": 127, "mean_from_the_stack_with_no_layer": 0.308}, "r2SCAN": {"vacuum_step_hafnia_less_silica_eV": -0.514, "slab_gap_eV": 4.02, "highest_filled_state_shares": {"O": 0.95, "Si": 0.0, "Hf": 0.04, "Ga": 0.0, "Sc": 0.01}, "lowest_empty_state_shares": {"O": 0.56, "Si": 0.05, "Hf": 0.26, "Ga": 0.11, "Sc": 0.02}, "threshold_shift_V": -0.882, "largest_force_left_eV_per_angstrom": 0.107, "dopants": {"Ga": {"effective_coordination_number": 4.05, "oxygen_bond_angstrom": 1.855, "share_of_its_oxygens_on_Si": 0.35, "share_of_its_oxygens_on_Hf": 0.6}, "Sc": {"effective_coordination_number": 3.82, "oxygen_bond_angstrom": 2.052, "share_of_its_oxygens_on_Si": 0.33, "share_of_its_oxygens_on_Hf": 0.89}}, "Si_O_Si_bridges": 41, "oxygens_on_one_Si": 14, "O_O_bonds": 0}, "structure_from_the_learned_potentials": {"cell_angstrom": [10.5, 10.5, 29.0], "elements": "O O Si O Si O O O O O Si Si O O O O O O O Si O O Si O O O O O Si O O O O Si O Si O Si O O Si O O O Si O O O Si O Si Si Si Si Si O O O O O O O O O Si Si Si Si O Si O Si O O O Hf O O O O O O O Hf Hf O O O O O Hf Hf O O O O O O Hf Hf O O Hf O Hf O O Hf Hf O Hf Hf O O Hf O Hf O O Hf O O O O O O Hf O Hf O O Hf O O O Hf O Hf Hf O O Hf Hf O O Ga O Ga Sc O Ga O O Ga O O O O Ga Sc O O Ga O", "tags": "11101100100001111100010011001010101110101001101101000000001100000111111121221212111222211121221111211111122112211222122221212222112211121122211211111111111111111111", "positions_angstrom": [[0.568, 3.625, 11.856], [10.106, 4.257, 9.509], [1.197, 0.699, 9.35], [2.556, 7.418, 8.847], [2.492, 2.454, 15.774], [8.046, 5.617, 15.564], [2.048, 0.667, 8.02], [3.734, 3.728, 6.086], [1.367, 9.686, 9.921], [0.396, 8.59, 7.802], [4.088, 7.032, 8.496], [5.14, 9.681, 6.967], [4.251, 5.845, 7.409], [2.351, 3.952, 15.3], [3.245, 9.344, 13.799], [9.111, 3.165, 14.285], [0.476, 7.308, 10.252], [10.116, 6.407, 12.695], [7.866, 5.01, 7.697], [4.957, 4.532, 6.771], [5.914, 10.472, 8.169], [8.049, 0.035, 9.673], [1.022, 4.642, 8.66], [4.654, 8.32, 7.706], [8.985, 2.231, 10.816], [6.369, 8.738, 10.267], [7.579, 8.41, 7.998], [7.849, 2.363, 8.436], [9.709, 3.657, 10.986], [9.134, 9.117, 5.925], [8.596, 4.553, 11.882], [1.551, 3.405, 7.748], [7.052, 4.509, 9.984], [1.189, 8.236, 9.15], [9.796, 8.925, 12.047], [9.89, 7.419, 11.467], [4.522, 8.162, 12.003], [7.139, 3.821, 8.516], [3.23, 3.284, 11.957], [9.204, 5.132, 5.554], [1.969, 3.335, 11.01], [6.347, 9.361, 5.892], [3.873, 10.435, 6.294], [2.096, 4.565, 9.899], [6.521, 5.894, 16.123], [7.524, 7.031, 5.811], [6.426, 6.371, 11.812], [1.731, 1.855, 10.346], [2.306, 0.413, 6.436], [4.55, 0.426, 12.13], [7.704, 5.474, 6.149], [7.001, 9.549, 8.992], [0.225, 5.644, 5.942], [2.143, 3.384, 6.206], [7.676, 8.526, 6.372], [5.615, 3.677, 7.987], [6.231, 4.824, 5.742], [2.024, 1.841, 5.703], [4.867, 6.643, 9.831], [10.21, 1.086, 8.829], [0.423, 7.21, 5.486], [0.58, 5.734, 7.536], [1.295, 9.807, 5.77], [1.266, 4.502, 5.377], [0.193, 8.676, 6.21], [5.588, 7.523, 10.966], [7.631, 5.601, 11.005], [8.765, 1.439, 9.417], [8.575, 6.836, 10.606], [2.382, 10.257, 14.842], [5.778, 9.093, 13.925], [4.599, 9.547, 12.902], [9.296, 6.897, 21.788], [5.531, 2.718, 13.656], [7.546, 9.65, 23.562], [5.799, 8.361, 23.182], [0.776, 3.456, 19.128], [2.3, 4.377, 21.598], [7.165, 8.15, 19.641], [4.05, 1.967, 23.621], [6.404, 0.721, 15.532], [5.551, 9.528, 17.208], [4.34, 3.463, 18.843], [9.302, 3.118, 23.186], [0.548, 0.533, 22.088], [5.804, 4.369, 21.602], [0.552, 1.967, 23.615], [0.089, 5.621, 15.279], [9.224, 1.237, 16.868], [7.566, 5.479, 19.984], [9.297, 8.362, 23.181], [2.078, 5.92, 15.663], [4.043, 9.651, 23.556], [7.547, 7.209, 23.609], [6.774, 3.181, 16.404], [7.629, 0.229, 19.922], [5.823, 1.258, 18.315], [0.044, 8.394, 19.627], [7.548, 5.778, 22.082], [7.151, 9.309, 15.488], [4.03, 5.809, 20.02], [3.929, 0.217, 19.945], [5.758, 9.95, 19.387], [8.78, 8.129, 14.688], [1.078, 7.101, 18.589], [4.045, 7.211, 23.608], [4.048, 4.406, 23.554], [2.706, 4.346, 19.371], [10.48, 1.873, 18.268], [0.544, 9.652, 23.553], [4.046, 5.78, 22.082], [9.456, 7.18, 16.337], [9.624, 6.161, 18.083], [7.552, 1.965, 23.623], [4.049, 0.533, 22.094], [0.55, 4.408, 23.55], [8.147, 1.853, 15.406], [5.802, 9.62, 21.604], [2.299, 6.9, 21.784], [5.802, 3.115, 23.189], [2.301, 1.647, 21.8], [2.279, 5.529, 17.797], [5.798, 6.893, 21.792], [0.867, 7.55, 16.599], [2.296, 9.623, 21.598], [9.3, 4.372, 21.599], [2.301, 3.119, 23.184], [5.801, 1.644, 21.807], [8.792, 9.162, 19.343], [0.641, 0.534, 19.681], [9.299, 1.648, 21.802], [7.55, 0.53, 22.095], [0.724, 5.717, 20.042], [2.355, 8.716, 18.471], [8.685, 3.045, 18.737], [2.297, 8.363, 23.178], [1.473, 1.935, 16.888], [5.844, 6.543, 19.439], [0.547, 5.782, 22.076], [7.553, 4.406, 23.557], [9.292, 9.623, 21.602], [9.423, 4.7, 19.489], [9.284, 5.066, 13.976], [0.548, 7.212, 23.604], [6.32, 7.45, 15.789], [2.213, 9.998, 19.726], [3.619, 7.297, 16.146], [3.863, 8.603, 17.355], [6.298, 3.146, 18.428], [4.093, 2.379, 16.247], [4.977, 0.768, 16.708], [6.236, 5.568, 17.684], [2.913, 6.298, 13.948], [5.332, 3.421, 15.259], [4.76, 8.148, 19.019], [3.245, 10.208, 16.26], [0.852, 9.858, 14.706], [2.588, 1.398, 14.426], [9.805, 9.444, 13.788], [4.529, 7.154, 14.382], [5.379, 5.257, 15.136], [8.484, 0.104, 14.38], [4.112, 2.028, 12.849], [8.527, 8.827, 17.272]]}, "structure_after_r2SCAN": {"cell_angstrom": [10.5, 10.5, 29.0], "elements": "O O Si O Si O O O O O Si Si O O O O O O O Si O O Si O O O O O Si O O O O Si O Si O Si O O Si O O O Si O O O Si O Si Si Si Si Si O O O O O O O O O Si Si Si Si O Si O Si O O O Hf O O O O O O O Hf Hf O O O O O Hf Hf O O O O O O Hf Hf O O Hf O Hf O O Hf Hf O Hf Hf O O Hf O Hf O O Hf O O O O O O Hf O Hf O O Hf O O O Hf O Hf Hf O O Hf Hf O O Ga O Ga Sc O Ga O O Ga O O O O Ga Sc O O Ga O", "tags": "11101100100001111100010011001010101110101001101101000000001100000111111121221212111222211121221111211111122112211222122221212222112211121122211211111111111111111111", "positions_angstrom": [[0.622, 3.613, 11.854], [10.119, 4.261, 9.52], [1.193, 0.696, 9.348], [2.556, 7.418, 8.847], [2.831, 2.515, 15.794], [8.407, 5.645, 15.578], [2.048, 0.667, 8.02], [3.734, 3.728, 6.086], [1.362, 9.683, 9.917], [0.396, 8.59, 7.802], [4.088, 7.032, 8.496], [5.14, 9.681, 6.967], [4.251, 5.845, 7.409], [2.687, 4.014, 15.336], [3.489, 9.426, 13.832], [9.453, 3.169, 14.301], [0.468, 7.274, 10.196], [10.306, 6.372, 12.635], [7.866, 5.01, 7.697], [4.957, 4.532, 6.771], [5.914, 10.472, 8.169], [8.046, 0.043, 9.67], [1.022, 4.642, 8.66], [4.654, 8.32, 7.706], [9.009, 2.239, 10.818], [6.402, 8.719, 10.257], [7.579, 8.41, 7.998], [7.849, 2.363, 8.436], [9.747, 3.659, 11.006], [9.134, 9.117, 5.925], [8.651, 4.546, 11.925], [1.551, 3.405, 7.748], [7.105, 4.508, 9.993], [1.189, 8.236, 9.15], [9.94, 8.917, 12.052], [9.966, 7.413, 11.471], [4.656, 8.203, 12.051], [7.139, 3.821, 8.516], [3.304, 3.24, 11.9], [9.204, 5.132, 5.554], [2.018, 3.322, 10.994], [6.347, 9.361, 5.892], [3.873, 10.435, 6.294], [2.113, 4.56, 9.885], [6.883, 5.917, 16.13], [7.524, 7.031, 5.811], [6.439, 6.343, 11.817], [1.729, 1.847, 10.337], [2.306, 0.413, 6.436], [4.799, 0.47, 12.156], [7.704, 5.474, 6.149], [7.001, 9.549, 8.992], [0.225, 5.644, 5.942], [2.143, 3.384, 6.206], [7.676, 8.526, 6.372], [5.615, 3.677, 7.987], [6.231, 4.824, 5.742], [2.024, 1.841, 5.703], [4.863, 6.66, 9.839], [10.207, 1.083, 8.82], [0.423, 7.21, 5.486], [0.58, 5.734, 7.536], [1.295, 9.807, 5.77], [1.266, 4.502, 5.377], [0.193, 8.676, 6.21], [5.624, 7.51, 10.971], [7.674, 5.579, 11.055], [8.77, 1.445, 9.425], [8.598, 6.842, 10.694], [2.652, 10.326, 14.886], [6.037, 9.107, 13.919], [4.829, 9.59, 12.936], [9.722, 7.012, 21.782], [5.692, 2.854, 13.55], [7.972, 9.765, 23.555], [6.225, 8.476, 23.176], [1.162, 3.563, 19.129], [2.727, 4.492, 21.592], [7.573, 8.262, 19.633], [4.476, 2.082, 23.614], [6.73, 0.789, 15.475], [5.916, 9.595, 17.155], [4.725, 3.541, 18.834], [9.729, 3.233, 23.18], [0.974, 0.648, 22.081], [6.23, 4.484, 21.595], [0.978, 2.082, 23.609], [0.452, 5.697, 15.227], [9.581, 1.28, 16.93], [8.0, 5.622, 19.984], [9.723, 8.477, 23.174], [2.432, 5.989, 15.663], [4.47, 9.766, 23.55], [7.974, 7.324, 23.602], [7.123, 3.222, 16.352], [8.041, 0.345, 19.902], [6.209, 1.324, 18.271], [0.44, 8.514, 19.576], [7.974, 5.893, 22.075], [7.456, 9.346, 15.47], [4.446, 5.906, 20.007], [4.343, 0.299, 19.93], [6.164, 10.042, 19.37], [9.08, 8.147, 14.67], [1.462, 7.199, 18.561], [4.471, 7.326, 23.601], [4.474, 4.521, 23.547], [3.114, 4.454, 19.369], [10.85, 1.968, 18.31], [0.97, 9.767, 23.546], [4.473, 5.895, 22.075], [9.819, 7.257, 16.325], [10.019, 6.241, 18.062], [7.978, 2.08, 23.616], [4.475, 0.648, 22.088], [0.976, 4.523, 23.543], [8.52, 1.863, 15.445], [6.228, 9.735, 21.597], [2.725, 7.014, 21.778], [6.229, 3.23, 23.182], [2.727, 1.762, 21.793], [2.669, 5.624, 17.792], [6.224, 7.008, 21.785], [1.232, 7.635, 16.571], [2.722, 9.738, 21.592], [9.727, 4.487, 21.592], [2.727, 3.234, 23.178], [6.227, 1.759, 21.8], [9.187, 9.276, 19.315], [1.074, 0.644, 19.701], [9.725, 1.763, 21.796], [7.976, 0.645, 22.088], [1.134, 5.837, 20.031], [2.772, 8.779, 18.481], [9.059, 3.166, 18.731], [2.723, 8.478, 23.171], [1.821, 1.999, 16.917], [6.266, 6.633, 19.438], [0.973, 5.897, 22.07], [7.979, 4.521, 23.55], [9.718, 9.738, 21.595], [9.83, 4.807, 19.488], [9.614, 5.069, 14.002], [0.975, 7.327, 23.597], [6.675, 7.473, 15.799], [2.629, 10.081, 19.717], [3.989, 7.351, 16.122], [4.252, 8.654, 17.33], [6.678, 3.224, 18.387], [4.435, 2.425, 16.234], [5.325, 0.831, 16.683], [6.614, 5.598, 17.696], [3.268, 6.314, 13.94], [5.671, 3.44, 15.21], [5.192, 8.234, 18.987], [3.556, 10.272, 16.275], [1.119, 9.929, 14.728], [2.86, 1.464, 14.45], [10.101, 9.466, 13.783], [4.903, 7.143, 14.355], [5.747, 5.282, 15.138], [8.808, 0.135, 14.396], [4.279, 2.077, 12.827], [8.876, 8.882, 17.245]]}, "run_times": ["melt and quench of 2 cells with the learned potential PET-MAD, 64 runs (164 atoms): 2,055 to 5,384 s each on 4 vCPUs (AMD EPYC, Intel Xeon).", "r²SCAN relaxation, 128 runs (164 atoms): 103 to 858 s each on 16 vCPUs (AMD EPYC, Intel Xeon).", "HSE06 single point, 4 runs (164 atoms): 388 to 704 s each on 16 vCPUs (AMD EPYC, Intel Xeon)."]}